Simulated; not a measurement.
{"formula": "Mo3Os", "space_group": "Pm-3n", "property": "orbital make-up of the electronic states", "method": {"name": "r²SCAN, with Löwdin's projections of the states", "program": "our DFT code", "known_error": "In our tests on 61 crystals, our DFT code and VASP agreed within 0.05 eV on a centre and 1 point on a share nine times in ten, but another choice of orbitals often changes a share by 10 to 60% of itself, and typically moves a centre by 0.1 eV, or by 0.3 for an early metal's d and 0.7 for a metal's p."}, "notes": ["Our DFT code projects the states on free atoms' orbitals, made orthogonal by Löwdin's method, and our own script averages over energy, so counts and shares are approximate.", "A shell's centre is the mean energy of the middle 80% of its filled states, over all its element's atoms, and its marks are the means around their 10% and 90% points. Its count includes its share of the bonds, so a formally empty shell has one too.", "Energies are from the Fermi level, and states are counted down to −12 eV, or −17 for Mo 4d. A shell may have gaps between its marks, so its centre is a mean and needn't be a level. Weight in a distant band can pull a mark far out, and the centre too.", "Densities of states are of both spins, and are converged to about 5%, except beside narrow peaks and in dips. Those at the Fermi level are averaged over about 0.1 eV, so beside a steep edge they take in its tail.", "The rest of the states lies in shells that aren't named, such as most elements' outer s, or in no orbital, as between the atoms. Most metals' empty p shells aren't projected on, so their neighbours' counts and shares take in part of that weight.", "These states are calculated without spin–orbit coupling, which would split Os 5d."], "structure": {"cell": {"a": 4.97}, "sites": [["Mo", "6c", 0.25, 0, 0.5], ["Os", "2a", 0, 0, 0]], "relaxed_in": "r²SCAN", "starting_structure": "a measured one from the Crystallography Open Database"}, "values": {"filled_shells": {"Mo 4d": {"electrons_per_atom": 5.2, "centre_eV": -3.09, "lower_mark_eV": -5.4, "upper_mark_eV": -0.8}, "Os 5d": {"electrons_per_atom": 6.8, "centre_eV": -3.51, "lower_mark_eV": -5.3, "upper_mark_eV": -1.2}}, "states_at_the_fermi_level_per_eV_per_atom": 0.91, "mean_states_per_eV_per_atom_in_ranges_from_the_fermi_level": {"−1.5 to 0 eV": 0.7, "−0.3 to 0 eV": 0.89, "0 to 0.3 eV": 0.9, "0 to 1.5 eV": 0.96}, "shares_at_the_fermi_level_percent": {"Mo 4d": 69, "Os 5d": 23, "the rest": 8}, "states_at_the_fermi_level_per_eV_per_atom_of_its_element": {"Mo 4d": 0.83, "Os 5d": 0.85}}, "ground_state": {"method": "r²SCAN", "program": "our DFT code", "energy_above_hull_meV_per_atom": 26, "magnetic_order": "none"}, "notes_on_the_results": {"notes": ["Within 1.5 eV of the Fermi level the density of states, per eV and atom and averaged over about 0.1 eV, is highest (1.41) at +1.40 eV. Within 1.5 eV of the Fermi level it is lowest (0.44) at −0.95 eV."]}, "run_times": {"this_property": ["Our DFT code, r²SCAN single point with density of states (8 atoms, 7×7×7 k-mesh, 13×13×13 k-mesh for the density of states): 17 s on 4 vCPUs (AMD EPYC)."]}}